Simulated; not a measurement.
{"series": "Ions by the loss of X from ZrH3X, in the gas", "what_changes": "the ligand X", "about": "These values are gathered from the members' own records, and the series may have further members that aren't given here. A pair of members is compared in the methods that have both. The methods disagree on it if two put it in opposite orders, each by more than any stated margin, and it's otherwise too close to tell if one is within that margin. Signs are counted likewise. A percentage is null where the mean size is within the margin. Agreement between methods doesn't show that they're right.", "quantities": [{"quantity": "the threshold at 0 K of dissociative attachment, with the electron on what is lost, in eV", "methods_and_checks": ["A threshold is the least energy that an electron has to bring for the parts at rest, with no barrier or resonance calculated, and a negative one means that the step gives out energy. Single points in PySCF, in a triple-zeta basis with diffuse functions (quadruple zeta for CCSD(T)), on ωB97X-D3(BJ) structures, with a shared spin–orbit shift and, unless the value is vertical, zero-point energy. A member may never have been made. Each ion has the lowest form that any start reached. Other isomers weren't searched for, and may lie lower. Thresholds of attachment aren't checked against measurements."], "members": [{"member": "e⁻ + ZrCpH3 → ZrH3 + Cp⁻ (X = Cp)", "ωB97M-V": 2.9, "PBE0-D3(BJ)": 2.89, "r²SCAN-D4": 2.82, "B2GP-PLYP-D3(BJ)": 3.02, "CCSD(T)": 3.01}, {"member": "e⁻ + ZrH4 → ZrH3 + H⁻ (X = H)", "ωB97M-V": 2.31, "PBE0-D3(BJ)": 2.35, "r²SCAN-D4": 2.3, "B2GP-PLYP-D3(BJ)": 2.49, "CCSD(T)": 2.36}, {"member": "e⁻ + ZrH3Cl → ZrH3 + Cl⁻ (X = Cl)", "ωB97M-V": 1.69, "PBE0-D3(BJ)": 1.71, "r²SCAN-D4": 1.73, "B2GP-PLYP-D3(BJ)": 1.8, "CCSD(T)": 1.77}, {"member": "e⁻ + ZrH3(SH) → ZrH3 + SH⁻ (X = SH, sulfanyl)", "ωB97M-V": 1.73, "PBE0-D3(BJ)": 1.8, "r²SCAN-D4": 1.8, "B2GP-PLYP-D3(BJ)": 1.89, "CCSD(T)": 1.81}], "agreement": {"margin": 0.05, "all methods": {"on_each_member's_sign": {"agree": 4, "disagree": 0}, "on_each_pair's_order": {"agree": 5, "disagree": 0, "too_close_to_tell": 1}}, "PBE0-D3(BJ) against ωB97M-V": {"on_each_member's_sign": {"agree": 4, "disagree": 0}, "on_each_pair's_order": {"agree": 5, "disagree": 0, "too_close_to_tell": 1}, "mean_difference": 0.03, "mean_absolute_difference_as_percent_of_the_mean_size": 1.6, "mean_absolute_difference_in_changes_between_members_as_percent_of_their_mean_size": 6.2}, "r²SCAN-D4 against ωB97M-V": {"on_each_member's_sign": {"agree": 4, "disagree": 0}, "on_each_pair's_order": {"agree": 5, "disagree": 0, "too_close_to_tell": 1}, "mean_difference": 0.005, "mean_absolute_difference_as_percent_of_the_mean_size": 2.3, "mean_absolute_difference_in_changes_between_members_as_percent_of_their_mean_size": 11.9}, "B2GP-PLYP-D3(BJ) against ωB97M-V": {"on_each_member's_sign": {"agree": 4, "disagree": 0}, "on_each_pair's_order": {"agree": 5, "disagree": 0, "too_close_to_tell": 1}, "mean_difference": 0.143, "mean_absolute_difference_as_percent_of_the_mean_size": 6.6, "mean_absolute_difference_in_changes_between_members_as_percent_of_their_mean_size": 5.9}, "CCSD(T) against ωB97M-V": {"on_each_member's_sign": {"agree": 4, "disagree": 0}, "on_each_pair's_order": {"agree": 5, "disagree": 0, "too_close_to_tell": 1}, "mean_difference": 0.08, "mean_absolute_difference_as_percent_of_the_mean_size": 3.7, "mean_absolute_difference_in_changes_between_members_as_percent_of_their_mean_size": 4.3}}}, {"quantity": "the threshold at 0 K of dissociative ionisation, in eV", "methods_and_checks": ["A threshold is the least energy that an electron has to bring for the parts at rest, with no barrier or resonance calculated, and a negative one means that the step gives out energy. Single points in PySCF, in a triple-zeta basis with diffuse functions (quadruple zeta for CCSD(T)), on ωB97X-D3(BJ) structures, with a shared spin–orbit shift and, unless the value is vertical, zero-point energy. A member may never have been made. Each ion has the lowest form that any start reached. Other isomers weren't searched for, and may lie lower. The check that follows covers only the members that are marked as within it. On 16 measured thresholds of dissociative ionisation (of halomethanes, three hydrides and three carbonyls), ωB97M-V is off by a mean of 0.25 eV (2.1%), which passes the limit of 3% that was set beforehand, as do its trends."], "members": [{"member": "e⁻ + ZrCpH3 → ZrH3⁺ + Cp + 2 e⁻ (X = Cp)", "ωB97M-V": 12.09, "PBE0-D3(BJ)": 12.08, "r²SCAN-D4": 12.02, "B2GP-PLYP-D3(BJ)": 12.29, "CCSD(T)": 12.24}, {"member": "e⁻ + ZrH4 → ZrH3⁺ + H + 2 e⁻ (X = H)", "ωB97M-V": 10.48, "PBE0-D3(BJ)": 10.39, "r²SCAN-D4": 10.49, "B2GP-PLYP-D3(BJ)": 10.43, "CCSD(T)": 10.5}, {"member": "e⁻ + ZrH3Cl → ZrH3⁺ + Cl + 2 e⁻ (X = Cl)", "ωB97M-V": 12.68, "PBE0-D3(BJ)": 12.69, "r²SCAN-D4": 12.81, "B2GP-PLYP-D3(BJ)": 12.75, "CCSD(T)": 12.72}, {"member": "e⁻ + ZrH3(SH) → ZrH3⁺ + SH + 2 e⁻ (X = SH, sulfanyl)", "ωB97M-V": 11.41, "PBE0-D3(BJ)": 11.45, "r²SCAN-D4": 11.52, "B2GP-PLYP-D3(BJ)": 11.51, "CCSD(T)": 11.48}], "agreement": {"margin": 0.05, "all methods": {"on_each_member's_sign": {"agree": 4, "disagree": 0}, "on_each_pair's_order": {"agree": 6, "disagree": 0}}, "PBE0-D3(BJ) against ωB97M-V": {"on_each_member's_sign": {"agree": 4, "disagree": 0}, "on_each_pair's_order": {"agree": 6, "disagree": 0}, "mean_difference": -0.0125, "mean_absolute_difference_as_percent_of_the_mean_size": 0.3, "mean_absolute_difference_in_changes_between_members_as_percent_of_their_mean_size": 5.6}, "r²SCAN-D4 against ωB97M-V": {"on_each_member's_sign": {"agree": 4, "disagree": 0}, "on_each_pair's_order": {"agree": 6, "disagree": 0}, "mean_difference": 0.045, "mean_absolute_difference_as_percent_of_the_mean_size": 0.7, "mean_absolute_difference_in_changes_between_members_as_percent_of_their_mean_size": 9.6}, "B2GP-PLYP-D3(BJ) against ωB97M-V": {"on_each_member's_sign": {"agree": 4, "disagree": 0}, "on_each_pair's_order": {"agree": 6, "disagree": 0}, "mean_difference": 0.08, "mean_absolute_difference_as_percent_of_the_mean_size": 0.9, "mean_absolute_difference_in_changes_between_members_as_percent_of_their_mean_size": 10.7}, "CCSD(T) against ωB97M-V": {"on_each_member's_sign": {"agree": 4, "disagree": 0}, "on_each_pair's_order": {"agree": 6, "disagree": 0}, "mean_difference": 0.07, "mean_absolute_difference_as_percent_of_the_mean_size": 0.6, "mean_absolute_difference_in_changes_between_members_as_percent_of_their_mean_size": 5.8}}}, {"quantity": "the threshold at 0 K of dissociative attachment, with the electron on what remains, in eV", "methods_and_checks": ["A threshold is the least energy that an electron has to bring for the parts at rest, with no barrier or resonance calculated, and a negative one means that the step gives out energy. Single points in PySCF, in a triple-zeta basis with diffuse functions (quadruple zeta for CCSD(T)), on ωB97X-D3(BJ) structures, with a shared spin–orbit shift and, unless the value is vertical, zero-point energy. A member may never have been made. Each ion has the lowest form that any start reached. Other isomers weren't searched for, and may lie lower. Thresholds of attachment aren't checked against measurements."], "members": [{"member": "e⁻ + ZrCpH3 → ZrH3⁻ + Cp (X = Cp)", "note": "The singlet of ZrH3⁻ lies too close to its triplet to be sure of its spin.", "ωB97M-V": 3.96, "PBE0-D3(BJ)": 3.84, "r²SCAN-D4": 3.68, "B2GP-PLYP-D3(BJ)": 4.23, "CCSD(T)": 4.11}, {"member": "e⁻ + ZrH4 → ZrH3⁻ + H (X = H)", "note": "The singlet of ZrH3⁻ lies too close to its triplet to be sure of its spin.", "ωB97M-V": 2.35, "PBE0-D3(BJ)": 2.16, "r²SCAN-D4": 2.16, "B2GP-PLYP-D3(BJ)": 2.37, "CCSD(T)": 2.37}, {"member": "e⁻ + ZrH3Cl → ZrH3⁻ + Cl (X = Cl)", "note": "The singlet of ZrH3⁻ lies too close to its triplet to be sure of its spin.", "ωB97M-V": 4.55, "PBE0-D3(BJ)": 4.45, "r²SCAN-D4": 4.47, "B2GP-PLYP-D3(BJ)": 4.68, "CCSD(T)": 4.58}, {"member": "e⁻ + ZrH3(SH) → ZrH3⁻ + SH (X = SH, sulfanyl)", "note": "The singlet of ZrH3⁻ lies too close to its triplet to be sure of its spin.", "ωB97M-V": 3.28, "PBE0-D3(BJ)": 3.21, "r²SCAN-D4": 3.18, "B2GP-PLYP-D3(BJ)": 3.45, "CCSD(T)": 3.34}], "agreement": {"margin": 0.05, "all methods": {"on_each_member's_sign": {"agree": 4, "disagree": 0}, "on_each_pair's_order": {"agree": 6, "disagree": 0}}, "PBE0-D3(BJ) against ωB97M-V": {"on_each_member's_sign": {"agree": 4, "disagree": 0}, "on_each_pair's_order": {"agree": 6, "disagree": 0}, "mean_difference": -0.12, "mean_absolute_difference_as_percent_of_the_mean_size": 3.4, "mean_absolute_difference_in_changes_between_members_as_percent_of_their_mean_size": 5.2}, "r²SCAN-D4 against ωB97M-V": {"on_each_member's_sign": {"agree": 4, "disagree": 0}, "on_each_pair's_order": {"agree": 6, "disagree": 0}, "mean_difference": -0.162, "mean_absolute_difference_as_percent_of_the_mean_size": 4.6, "mean_absolute_difference_in_changes_between_members_as_percent_of_their_mean_size": 9.5}, "B2GP-PLYP-D3(BJ) against ωB97M-V": {"on_each_member's_sign": {"agree": 4, "disagree": 0}, "on_each_pair's_order": {"agree": 6, "disagree": 0}, "mean_difference": 0.148, "mean_absolute_difference_as_percent_of_the_mean_size": 4.2, "mean_absolute_difference_in_changes_between_members_as_percent_of_their_mean_size": 10.9}, "CCSD(T) against ωB97M-V": {"on_each_member's_sign": {"agree": 4, "disagree": 0}, "on_each_pair's_order": {"agree": 6, "disagree": 0}, "mean_difference": 0.065, "mean_absolute_difference_as_percent_of_the_mean_size": 1.8, "mean_absolute_difference_in_changes_between_members_as_percent_of_their_mean_size": 5.8}}}]}